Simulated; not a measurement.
{"material": "amorphous In₀.₇Ti₀.₃O₁.₆₅ on 4H-SiC", "family": "amorphous insulators on GaN and silicon carbide", "design": {"channel": "4H-SiC", "host": "In", "guest": "Ti", "share": 0.3, "nitrogen": 0}, "what": "one cell of amorphous In₀.₇Ti₀.₃O₁.₆₅", "formula": "In30Ti13O71", "method": "Quenched from the melt with the learned potential PET-MAD, which also gave the vibrations, and relaxed with its cell in r²SCAN (our DFT code). The gap with vibrations is from one snapshot, so its difference from the gap at rest is noisy. A gap is at Γ. It passes over one filled level for every 20 anions, and up to as many empty ones that are spread over fewer than ten atoms. The optical permittivity is from r²SCAN in VASP.", "check_against_measurements": {"summary": "Barriers for holes were compared with 18 photoemission values from three groups, mostly of simple oxides on GaN. A change of insulator within one group's values was 0.63 eV off, against 1.03 eV for predicting no change, but among the metal oxides alone it was hardly better than predicting no change. Barriers for electrons failed the same check (1.6 eV off, no better than no change), and oxynitrides, the interface's own dipole and the other properties are unchecked.", "properties": {"barrier for holes": {"bar": "missed, with an error in a change of 0.63 eV, where 0.5 was allowed and predicting no change gives 1.03", "least_change_taken_as_resolved": "0.65 eV"}}, "failed": {"barrier for electrons": "an error in a change of 1.63 eV, against a bar of 0.50 and 1.60 for predicting no change"}}, "known_limit": "Against 12 measured cases on GaN and SiC, ten of this method's conduction edges were within about 0.8 eV, as often high as low. MgO's was about 3 eV too low, and that of an oxide of Al and Ti 1.5 eV too high. So a change in the barrier for electrons between insulators was no better than predicting none.", "caveats": ["By our own rule, a cell is partly crystallised if its cations' strongest Bragg peak is over half a perfect crystal's. Glassy ones have 0.15 to 0.4 of it, and some lie between.", "The hybrid's gaps of these glasses can miss those of real films by about 2 eV either way. Silica's is 9.9 eV against a measured 8.9 (Afanas'ev and Stesmans, 2000), and MgO's barriers on GaN are 2.3 eV for holes and 0.1 for electrons, against a measured 1.2 and 2.8 (Supardan and colleagues, 2019)."], "quench_ps": 14.1, "partly_crystallised": false, "density_g_cm3": 5.852, "optical_permittivity_zz": 4.552, "gap_ev": {"r2scan": 2.344, "hse06": 3.324, "dielectric_dependent_pbe0": 3.783, "dielectric_dependent_pbe0_with_vibrations": 3.632}, "cations": {"In": {"anions_around": 5.6, "median_bond_angstrom": 2.164}, "Ti": {"anions_around": 5.538, "median_bond_angstrom": 1.95}}, "largest_force_left_ev_angstrom": 0.034, "structure_from_learned_potential": {"lattice_angstrom": [[11.434, 0.0, 0.0], [0.0, 11.434, 0.0], [0.0, 0.0, 11.434]], "sites_fractional": [["Ti", 0.8143, 0.5563, 0.729], ["In", 0.5511, 0.1849, 0.0515], ["In", 0.7981, 0.444, 0.9914], ["In", 0.2042, 0.0124, 0.7614], ["In", 0.3774, 0.7698, 0.574], ["O", 0.1898, 0.8131, 0.3208], ["O", 0.5834, 0.9414, 0.3993], ["O", 0.8577, 0.0037, 0.0208], ["In", 0.2843, 0.7521, 0.8739], ["O", 0.1977, 0.1083, 0.5964], ["O", 0.179, 0.5915, 0.24], ["O", 0.7437, 0.1558, 0.3887], ["In", 0.784, 0.6274, 0.1899], ["O", 0.1397, 0.4789, 0.0161], ["O", 0.0384, 0.9521, 0.6802], ["O", 0.3891, 0.0509, 0.7356], ["O", 0.5173, 0.3515, 0.7517], ["O", 0.1146, 0.3064, 0.777], ["O", 0.3889, 0.1273, 0.1139], ["In", 0.0264, 0.6155, 0.9821], ["O", 0.9004, 0.4286, 0.691], ["In", 0.6412, 0.2287, 0.7167], ["In", 0.8804, 0.7099, 0.4924], ["In", 0.7354, 0.9118, 0.126], ["O", 0.6307, 0.0555, 0.1482], ["O", 0.0064, 0.2458, 0.5906], ["Ti", 0.8788, 0.0346, 0.7101], ["O", 0.4232, 0.1181, 0.3733], ["O", 0.4158, 0.8721, 0.932], ["In", 0.1719, 0.2984, 0.9611], ["O", 0.9216, 0.8352, 0.8553], ["Ti", 0.1629, 0.2778, 0.6244], ["In", 0.6654, 0.9715, 0.5696], ["O", 0.7167, 0.5723, 0.5908], ["O", 0.7566, 0.2957, 0.1047], ["O", 0.0218, 0.0279, 0.3806], ["O", 0.8926, 0.3184, 0.903], ["Ti", 0.2075, 0.7423, 0.1778], ["O", 0.7256, 0.8002, 0.5275], ["Ti", 0.346, 0.2505, 0.2575], ["O", 0.924, 0.5219, 0.1206], ["In", 0.4978, 0.7457, 0.0528], ["O", 0.5234, 0.2794, 0.2199], ["In", 0.3873, 0.1046, 0.5548], ["In", 0.5459, 0.9529, 0.8252], ["O", 0.4805, 0.6319, 0.6751], ["O", 0.5524, 0.3673, 0.0012], ["O", 0.9978, 0.3337, 0.3186], ["O", 0.6926, 0.4513, 0.2773], ["In", 0.3191, 0.9697, 0.3093], ["In", 0.3873, 0.2285, 0.8072], ["O", 0.5614, 0.1384, 0.8719], ["O", 0.3369, 0.2834, 0.6249], ["O", 0.5436, 0.439, 0.4829], ["O", 0.1755, 0.9066, 0.9087], ["O", 0.0421, 0.2583, 0.0851], ["In", 0.8826, 0.1791, 0.033], ["Ti", 0.9463, 0.2749, 0.7556], ["O", 0.8658, 0.6019, 0.8931], ["O", 0.4563, 0.5237, 0.1771], ["O", 0.0548, 0.7817, 0.5199], ["O", 0.831, 0.7581, 0.0677], ["O", 0.6481, 0.8455, 0.958], ["O", 0.2306, 0.1355, 0.3011], ["O", 0.8003, 0.9013, 0.3075], ["Ti", 0.7895, 0.7624, 0.9032], ["O", 0.7031, 0.704, 0.775], ["O", 0.9167, 0.6637, 0.6679], ["In", 0.3635, 0.4464, 0.5191], ["In", 0.0147, 0.9152, 0.0035], ["In", 0.3273, 0.4961, 0.0483], ["O", 0.6111, 0.7734, 0.2014], ["O", 0.8108, 0.194, 0.6945], ["O", 0.1222, 0.0113, 0.114], ["O", 0.7951, 0.3829, 0.463], ["O", 0.2469, 0.1401, 0.8983], ["O", 0.309, 0.6834, 0.0512], ["In", 0.1478, 0.6506, 0.4181], ["Ti", 0.6803, 0.4914, 0.4448], ["In", 0.2891, 0.0025, 0.0313], ["Ti", 0.6324, 0.7905, 0.3721], ["O", 0.469, 0.5965, 0.9258], ["O", 0.0765, 0.759, 0.0879], ["O", 0.3346, 0.3507, 0.3695], ["Ti", 0.8599, 0.033, 0.3735], ["O", 0.8887, 0.1292, 0.2283], ["O", 0.3355, 0.377, 0.906], ["O", 0.3414, 0.8687, 0.1628], ["O", 0.7498, 0.6526, 0.3644], ["O", 0.6707, 0.5486, 0.0709], ["O", 0.7361, 0.9781, 0.752], ["In", 0.9754, 0.4063, 0.4965], ["In", 0.1203, 0.9553, 0.5083], ["In", 0.8141, 0.2979, 0.2872], ["Ti", 0.6113, 0.7024, 0.6396], ["O", 0.6954, 0.4681, 0.8291], ["O", 0.2524, 0.8195, 0.7019], ["O", 0.9828, 0.5739, 0.421], ["O", 0.5377, 0.8597, 0.6618], ["O", 0.3127, 0.9305, 0.4902], ["O", 0.8498, 0.0098, 0.5419], ["O", 0.161, 0.4119, 0.5395], ["In", 0.0694, 0.1415, 0.2327], ["In", 0.0835, 0.4318, 0.1903], ["O", 0.1303, 0.661, 0.8399], ["O", 0.5705, 0.1256, 0.5872], ["In", 0.0568, 0.7699, 0.7154], ["Ti", 0.5767, 0.4324, 0.1616], ["In", 0.5891, 0.1116, 0.3152], ["Ti", 0.5412, 0.4633, 0.8707], ["O", 0.5269, 0.7165, 0.4591], ["O", 0.257, 0.3402, 0.1479], ["O", 0.2963, 0.6174, 0.5099], ["O", 0.9687, 0.1165, 0.8194]]}, "structure_after_r2scan": {"lattice_angstrom": [[11.733, 0.355, 0.023], [0.355, 11.038, 0.266], [0.023, 0.266, 11.417]], "sites_fractional": [["Ti", 0.8248, 0.5641, 0.7201], ["In", 0.4981, 0.201, 0.0469], ["In", 0.8027, 0.4628, 0.9795], ["In", 0.1889, 0.011, 0.7574], ["In", 0.3801, 0.7657, 0.574], ["O", 0.1741, 0.8556, 0.3137], ["O", 0.5963, 0.9474, 0.3915], ["O", 0.8533, 0.0217, 0.004], ["In", 0.2866, 0.7308, 0.8747], ["O", 0.2049, 0.1133, 0.5908], ["O", 0.1681, 0.602, 0.2605], ["O", 0.7425, 0.1489, 0.3843], ["In", 0.7839, 0.6551, 0.1735], ["O", 0.139, 0.4769, 0.0155], ["O", 0.0493, 0.9443, 0.6559], ["O", 0.3768, 0.0388, 0.7363], ["O", 0.5109, 0.3517, 0.7522], ["O", 0.114, 0.3083, 0.7759], ["O", 0.3815, 0.088, 0.13], ["In", 0.0243, 0.6281, 0.9776], ["O", 0.9038, 0.4261, 0.6851], ["In", 0.6418, 0.2159, 0.7344], ["In", 0.8901, 0.7291, 0.4652], ["In", 0.7135, 0.9333, 0.0856], ["O", 0.632, 0.0896, 0.1341], ["O", 0.008, 0.2391, 0.599], ["Ti", 0.8973, 0.007, 0.7147], ["O", 0.4324, 0.1306, 0.3815], ["O", 0.4113, 0.8533, 0.9448], ["In", 0.1607, 0.293, 0.9594], ["O", 0.9345, 0.8569, 0.8332], ["Ti", 0.1607, 0.2813, 0.6232], ["In", 0.6726, 0.967, 0.5707], ["O", 0.7236, 0.5651, 0.5861], ["O", 0.7646, 0.3243, 0.1108], ["O", 0.0209, 0.0487, 0.3993], ["O", 0.901, 0.3191, 0.9028], ["Ti", 0.1883, 0.7546, 0.1926], ["O", 0.7196, 0.7905, 0.5221], ["Ti", 0.3438, 0.2778, 0.2949], ["O", 0.9217, 0.5362, 0.114], ["In", 0.4672, 0.737, 0.095], ["O", 0.4992, 0.2934, 0.2111], ["In", 0.3884, 0.0971, 0.5576], ["In", 0.5169, 0.9408, 0.8193], ["O", 0.501, 0.594, 0.6801], ["O", 0.5601, 0.3797, 0.99], ["O", 0.9958, 0.3317, 0.3191], ["O", 0.6697, 0.4406, 0.2828], ["In", 0.3346, 0.9886, 0.2958], ["In", 0.3786, 0.2198, 0.8086], ["O", 0.5412, 0.1303, 0.8755], ["O", 0.3294, 0.2905, 0.6405], ["O", 0.5675, 0.4129, 0.5023], ["O", 0.1737, 0.8952, 0.908], ["O", 0.0442, 0.2646, 0.0928], ["In", 0.8825, 0.1921, 0.0471], ["Ti", 0.9492, 0.2613, 0.7572], ["O", 0.8724, 0.6148, 0.8767], ["O", 0.4655, 0.5506, 0.1569], ["O", 0.0783, 0.7602, 0.5139], ["O", 0.8236, 0.782, 0.0381], ["O", 0.6455, 0.8667, 0.9312], ["O", 0.2313, 0.1526, 0.3188], ["O", 0.8437, 0.8768, 0.3372], ["Ti", 0.7837, 0.7996, 0.8647], ["O", 0.7016, 0.7075, 0.763], ["O", 0.9118, 0.6789, 0.6496], ["In", 0.4067, 0.4479, 0.5639], ["In", 0.0125, 0.9273, 0.995], ["In", 0.3221, 0.4909, 0.0525], ["O", 0.6179, 0.7924, 0.1952], ["O", 0.8121, 0.1756, 0.7241], ["O", 0.1204, 0.0135, 0.1102], ["O", 0.7984, 0.372, 0.4595], ["O", 0.2404, 0.1297, 0.896], ["O", 0.2819, 0.6811, 0.0608], ["In", 0.1541, 0.5986, 0.444], ["Ti", 0.683, 0.4861, 0.4435], ["In", 0.2816, 0.9855, 0.0267], ["Ti", 0.6326, 0.7868, 0.3715], ["O", 0.4211, 0.5792, 0.9029], ["O", 0.0595, 0.7646, 0.0942], ["O", 0.344, 0.3716, 0.4094], ["Ti", 0.8692, 0.0276, 0.3811], ["O", 0.8945, 0.1248, 0.2285], ["O", 0.3429, 0.3237, 0.9588], ["O", 0.3433, 0.8455, 0.1828], ["O", 0.747, 0.6471, 0.3522], ["O", 0.6726, 0.5661, 0.0678], ["O", 0.753, 0.9415, 0.7493], ["In", 0.9649, 0.4032, 0.495], ["In", 0.1401, 0.9379, 0.4866], ["In", 0.8184, 0.299, 0.2884], ["Ti", 0.6147, 0.6912, 0.6317], ["O", 0.6973, 0.4765, 0.8225], ["O", 0.2601, 0.8123, 0.7025], ["O", 0.9782, 0.5736, 0.4113], ["O", 0.5307, 0.8495, 0.6549], ["O", 0.3263, 0.9295, 0.4791], ["O", 0.8506, 0.9999, 0.5511], ["O", 0.1416, 0.4229, 0.5353], ["In", 0.076, 0.1406, 0.2406], ["In", 0.0766, 0.4419, 0.1938], ["O", 0.1323, 0.6492, 0.835], ["O", 0.5677, 0.1157, 0.6097], ["In", 0.0655, 0.7556, 0.7006], ["Ti", 0.5877, 0.4422, 0.1461], ["In", 0.5908, 0.1268, 0.3056], ["Ti", 0.5413, 0.4773, 0.8459], ["O", 0.5307, 0.7062, 0.4593], ["O", 0.2553, 0.3684, 0.1856], ["O", 0.3084, 0.6079, 0.5278], ["O", 0.9995, 0.0982, 0.8089]]}, "run_times": ["r²SCAN and HSE06 on the channel's crystal in our DFT code (8 atoms): 8 s on 16 vCPUs (Intel Xeon).", "melt, quench and vibrations of the glass with PET-MAD, 6 runs (114 atoms): 1,608 to 2,922 s each on 4 vCPUs (AMD EPYC, Intel Xeon).", "r²SCAN relaxation of the glass in our DFT code, 6 runs (114 atoms): 262 to 987 s each on 16 vCPUs (AMD EPYC, Intel Xeon).", "levels of the glass in our DFT code, once with HSE06 and twice with dielectric-dependent PBE0, 6 runs (114 atoms): 445 to 1,328 s each on 16 vCPUs (AMD EPYC, Intel Xeon).", "melt and quench of the insulator on the channel with PET-MAD, 10 runs (286 atoms): 1,519 to 1,803 s each on 16 vCPUs (AMD EPYC).", "r²SCAN relaxation of the stack in our DFT code, 10 runs (382 atoms): 221 to 742 s each on 16 vCPUs (AMD EPYC, Intel Xeon)."]}